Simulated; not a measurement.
{"formula": "Sc2Ru3Cu", "space_group": "R-3m", "property": "magnetic ground state among collinear orders", "method": {"name": "r²SCAN", "program": "dft", "known_error": "On metals with no moment on V to Ni or in an f shell in our tests, it told rightly whether a magnet has a net moment or is an antiferromagnet in 4 of 7, gave moments to 7 of 18 that have no magnetic order, and made weak magnets' moments several times too large. Its competing phases and elements may have used any of our builds. Put on one zero, their energies agreed within 0.13 meV per atom in nine of ten, but about one magnetic run in fifty ended in another state."}, "notes": ["The moments are spins alone, and a site's is that within a sphere whose radius is about 0.4 of its atom's shortest bond.", "The polarisation is averaged over about 0.1 eV."], "caution": "Some of these results are doubtful; see the notes after them.", "values": {"magnetic_order": "ferromagnetic", "kind_of_order_is_decided_in_this_method": false, "net_moment_μB_per_formula_unit": 0.88, "magnetisation_T": 0.11, "site_moments_μB": {"Sc": -0.1, "Ru": 0.39}, "spin_polarisation_at_fermi_level_percent": 37, "list_of_orders": [{"order": "spins opposed in all of the Ru–Ru pairs at 4.41 Å", "energy_meV_per_magnetic_atom": -0.7}, {"order": "parallel spins", "energy_meV_per_magnetic_atom": 0}, {"order": "no moments", "energy_meV_per_magnetic_atom": 9.5}]}, "structure": {"cell": {"a": 5.128, "c": 12.475}, "sites": [["Sc", "6c", 0, 0, 0.3776], ["Ru", "9d", 0.5, 0, 0.5], ["Cu", "3a", 0, 0, 0]], "relaxed_in": "r²SCAN", "starting_structure": "a calculated one from the Alexandria database"}, "ground_state": {"method": "r²SCAN", "program": "dft", "energy_above_hull_meV_per_atom": 55}, "notes_on_the_results": {"notes": ["By their coarse meshes of k-points, the list's energies can be several meV off.", "The magnetic order is undecided, since the lowest states are too close to rank with confidence. One of them has opposed spins and no net moment, and the values are for another. DFT often gives a metal weak moments that the real one lacks, so this one's may not be real.", "This is the lowest state found from seven collinear starts. The list's distances and energies, per Ru, are from rougher runs with fewer k-points, on the structure relaxed from parallel spins. With the full k-points, and relaxed only where that promised a gain, the best other state lies 0.2 meV per Ru higher.", "The ground state leaves out spin–orbit coupling, which is strong on Ru, and can change or remove the moments, and with them the order and any gap."]}}